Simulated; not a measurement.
{"formula": "Mg2InVO6", "space_group": "R3", "property": "Pockels effect", "method": {"name": "r²SCAN perturbation theory for χ⁽²⁾, the Raman tensors, the Born charges and the vibrations at Γ, in a clamped cell at 0 K and at low optical frequency", "program": "The DFT code, with our own scripts for combining those by Veithen, Gonze and Ghosez's formula", "known_error": "In our tests on ten bulk crystals with gaps over 1.5 eV in r²SCAN, a main entry was typically 16% from the measured one and 0.6 to 1.3 times it, but three or four times off against films of AlN and GaN, and other entries were rougher."}, "notes": ["r is in Voigt's notation, with x along a and z along c. Symmetry gives the entries that aren't listed, and all change sign in the inverted crystal.", "Each largest value is over all polarisations of the light and directions of the field. The field's sense, which isn't given, is the one that makes r positive, and its parts' signs follow that.", "A field E changes the refractive index n by −n³rE/2.", "A direction in square brackets is a lattice vector's.", "The remaining notes are on the crystal's structure and ground state.", "In our tests on thirteen oxides of pentavalent V, the gap in r²SCAN was from 13% narrower than the measured one to 30% wider, and more often wider."], "values": {"largest_r_pm_per_V": 13.4, "largest_n3r_pm_per_V": 145, "largest_n3r_over_the_permittivity_along_the_field_pm_per_V": 7.18, "of_the_largest_r": {"light_polarised": "along c", "field": "along c", "electrons_part_pm_per_V": 0.04, "ions_part_pm_per_V": 13.4, "clamped_permittivity_along_the_field": 20.8, "vibrations_that_give_most": [{"frequency_cm-1": 147, "part_pm_per_V": 5.37, "kinetic_energy": "56% on In and 31% on O"}, {"frequency_cm-1": 265, "part_pm_per_V": 2.73, "kinetic_energy": "71% on Mg and 22% on V"}, {"frequency_cm-1": 313, "part_pm_per_V": 2.19, "kinetic_energy": "53% on O and 45% on Mg"}]}, "of_the_largest_n3r": {"light_polarised": "along [101]", "field": "at θ = 19° from z and φ = 4° from x", "refractive_index": 2.212, "r_pm_per_V": 13.4, "electrons_part_pm_per_V": 0.51, "ions_part_pm_per_V": 12.9, "vibrations_that_give_most": [{"frequency_cm-1": 147, "part_pm_per_V": 4.69, "kinetic_energy": "56% on In and 31% on O"}, {"frequency_cm-1": 265, "part_pm_per_V": 2.46, "kinetic_energy": "71% on Mg and 22% on V"}]}, "of_the_largest_n3r_over_the_permittivity": {"light_polarised": "at θ = 32° from z and φ = −8° from x", "field": "at θ = 34° from z and φ = −4° from x", "refractive_index": 2.222, "r_pm_per_V": 13.1, "electrons_part_pm_per_V": 1.12, "ions_part_pm_per_V": 12.0, "clamped_permittivity_along_the_field": 20.0, "vibrations_that_give_most": [{"frequency_cm-1": 147, "part_pm_per_V": 3.65, "kinetic_energy": "56% on In and 31% on O"}, {"frequency_cm-1": 265, "part_pm_per_V": 2.0, "kinetic_energy": "71% on Mg and 22% on V"}]}, "r_pm_per_V": {"r33": 13.4, "r13": 7.61, "r51": 6.44, "r41": -0.52, "r11": 0.39, "r22": 0.26}, "electrons_parts_pm_per_V": {"r33": 0.04, "r13": 1.43, "r51": 1.51, "r41": 0.0, "r11": 0.01, "r22": 0.1}, "ions_parts_pm_per_V": {"r33": 13.4, "r13": 6.18, "r51": 4.93, "r41": -0.52, "r11": 0.38, "r22": 0.16}, "refractive_indices_for_light_polarised": {"across c": 2.268, "along c": 2.204}}, "structure": {"cell": {"a": 5.16, "c": 13.819}, "sites": [["Mg", "3a", 0, 0, 0], ["Mg", "3a", 0, 0, 0.4955], ["In", "3a", 0, 0, 0.7158], ["V", "3a", 0, 0, 0.2069], ["O", "9b", 0.0104, 0.3711, 0.9304], ["O", "9b", 0.0117, 0.7209, 0.1054]], "relaxed_in": "r²SCAN", "starting_structure": "a calculated one from the Alexandria database"}, "ground_state": {"method": "r²SCAN", "program": "dft", "energy_above_hull_meV_per_atom": 102, "magnetic_order": "none"}, "notes_on_the_results": {"notes": ["The electrons' response keeps r²SCAN's own gap, which is about 2.2 eV on its k-mesh, though a mesh can miss the band edges. The cell is clamped, as above its acoustic resonances, so the part that a piezoelectric strain adds is left out."]}, "run_times": {"this_property": ["r²SCAN DFPT Raman tensors and χ⁽²⁾ with their ground state (10 atoms, 5×5×5 k-mesh, further k-points of its own for the field's response): 32 s on 16 vCPUs (Intel Xeon).", "r²SCAN DFPT Γ-point phonons, permittivity and Born charges with their ground state (10 atoms, 162 k-points, further k-points of its own for the field's response): 28 s on 16 vCPUs (Intel Xeon).", "Together these used 16 vCPU-minutes."]}}